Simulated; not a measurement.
{"series": "Loss of OtBu from Zn(OtBu)Z as a radical, in the gas", "what_changes": "the ligand Z, which stays", "about": "These values are gathered from the members' own records, and the series may have further members that aren't given here. A pair of members is compared in the methods that have both. The methods disagree on it if two put it in opposite orders, each by more than any stated margin, and it's otherwise too close to tell if one is within that margin. Signs are counted likewise. A percentage is null where the mean size is within the margin. Agreement between methods doesn't show that they're right.", "quantities": [{"quantity": "the reaction's enthalpy at 298 K, in kJ/mol", "methods_and_checks": ["Single points, in Gaussian bases, on PBE0-D3(BJ) structures, with shared vibrational and spin–orbit terms. CCSD(T) is in a triple-zeta basis, with MP2's correction to quadruple zeta. A member may never have been made. The check that follows covers only the members that are marked as within it. On 36 measured main-group bond enthalpies (nearly all to H, halogens or alkyls, and none of them to Ga or In), ωB97M-V is off by a mean of 10 kJ/mol (3.1%), and passes the marks that were set beforehand."], "members": [{"member": "ZnH(OtBu) (Z = H)", "note": "ωB97M-V's reaction energy is 29 kJ/mol below CCSD(T)'s 412 (both electronic), so the main value is unsure.", "ωB97M-V": 371.3, "PBE0-D3(BJ)": 353.0, "r²SCAN-D4": 356.3, "ωB97M(2)": 383.6, "CCSD(T)": 399.8}, {"member": "ZnMe(OtBu) (Z = Me)", "note": "ωB97M-V's reaction energy is 26 kJ/mol below CCSD(T)'s 407 (both electronic), so the main value is unsure.", "ωB97M-V": 370.8, "PBE0-D3(BJ)": 353.0, "r²SCAN-D4": 355.7, "ωB97M(2)": 383.5, "CCSD(T)": 396.5}, {"member": "ZnCl(OtBu) (Z = Cl)", "note": "ωB97M-V's reaction energy is 29 kJ/mol below CCSD(T)'s 387 (both electronic), so the main value is unsure.", "ωB97M-V": 350.7, "PBE0-D3(BJ)": 333.5, "r²SCAN-D4": 336.2, "ωB97M(2)": 362.3, "CCSD(T)": 379.5}, {"member": "Zn(OtBu)2 (Z = OtBu, tert-butoxo)", "ωB97M-V": 358.1, "PBE0-D3(BJ)": 340.2, "r²SCAN-D4": 340.1, "ωB97M(2)": 367.1, "CCSD(T)": 380.7}], "agreement": {"margin": 4.0, "all methods": {"on_each_member's_sign": {"agree": 4, "disagree": 0}, "on_each_pair's_order": {"agree": 4, "disagree": 0, "too_close_to_tell": 2}}, "PBE0-D3(BJ) against ωB97M-V": {"on_each_member's_sign": {"agree": 4, "disagree": 0}, "on_each_pair's_order": {"agree": 5, "disagree": 0, "too_close_to_tell": 1}, "mean_difference": -17.8, "mean_absolute_difference_as_percent_of_the_mean_size": 4.9, "mean_absolute_difference_in_changes_between_members_as_percent_of_their_mean_size": 4.6}, "r²SCAN-D4 against ωB97M-V": {"on_each_member's_sign": {"agree": 4, "disagree": 0}, "on_each_pair's_order": {"agree": 4, "disagree": 0, "too_close_to_tell": 2}, "mean_difference": -15.7, "mean_absolute_difference_as_percent_of_the_mean_size": 4.3, "mean_absolute_difference_in_changes_between_members_as_percent_of_their_mean_size": 14.2}, "ωB97M(2) against ωB97M-V": {"on_each_member's_sign": {"agree": 4, "disagree": 0}, "on_each_pair's_order": {"agree": 5, "disagree": 0, "too_close_to_tell": 1}, "mean_difference": 11.4, "mean_absolute_difference_as_percent_of_the_mean_size": 3.1, "mean_absolute_difference_in_changes_between_members_as_percent_of_their_mean_size": 15.8}, "CCSD(T) against ωB97M-V": {"on_each_member's_sign": {"agree": 4, "disagree": 0}, "on_each_pair's_order": {"agree": 4, "disagree": 0, "too_close_to_tell": 2}, "mean_difference": 26.4, "mean_absolute_difference_as_percent_of_the_mean_size": 7.3, "mean_absolute_difference_in_changes_between_members_as_percent_of_their_mean_size": 28.7}}}, {"quantity": "the length of the bond that breaks, in Å", "methods_and_checks": ["Relaxed in PBE0-D3(BJ), in the DFT code. On 33 measured gas-phase bond lengths, PBE0-D3(BJ) is off by a mean of 0.009 Å (0.5%), and passes the marks that were set beforehand."], "members": [{"member": "ZnH(OtBu) (Z = H)", "PBE0-D3(BJ)": 1.764}, {"member": "ZnMe(OtBu) (Z = Me)", "PBE0-D3(BJ)": 1.769}, {"member": "ZnCl(OtBu) (Z = Cl)", "PBE0-D3(BJ)": 1.757}, {"member": "Zn(OtBu)2 (Z = OtBu, tert-butoxo)", "PBE0-D3(BJ)": 1.758}]}]}